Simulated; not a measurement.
{"formula": "GdBiI6", "space_group": "C2", "property": "effective masses", "method": {"name": "r²SCAN+rVV10 without spin–orbit coupling or phonons, as the bare bands' conductivity masses, averaged over each edge's carriers at 300 K", "program": "The DFT code and BoltzTraP2 26.3.1"}, "notes": ["The layers lie in the ab plane.", "A carrier's mass is the harmonic mean over directions.", "The distance to the next band is the least at one k-point, among the states within 0.1 eV of the edge.", "A density-of-states mass is that of one band with both spins which would hold as many carriers.", "Spin–orbit coupling on its heavy atoms can change the masses markedly.", "The moments are held in their order, which a real crystal may have lost at 300 K. Another order, even of nearly the same energy, can halve or double a heavy mass.", "Values are capped at 50 mₑ. A heavier mass is only rough, and the interpolation's noise can make it far too light.", "Coordinates of k are in the reciprocal axes of the conventional cell.", "The remaining notes are on the crystal's structure and ground state.", "Without spin–orbit coupling, the gap in r²SCAN+rVV10 of a compound of Pb, Bi or Po can be far wider than the real one, as it is in PbTe and Bi₂Te₃.", "With spin–orbit coupling a gap in r²SCAN+rVV10 is usually too narrow, so it needn't be nearer the real one than the gap without.", "r²SCAN+rVV10 can choose the wrong magnetic order, or give one to a crystal that really has none."], "caution": "Some of these results are doubtful; see the notes after them.", "values": {"electron_mass_mₑ": "over 50", "electron_masses_by_direction_mₑ": {"along a": "over 50", "along b": "over 50", "normal to the ab plane": "over 50"}, "electron_mass_within_layers_mₑ": "over 50", "electron_density_of_states_mass_mₑ": 31, "effective_density_of_conduction_states_at_300_K_per_cm3": 4.4e+21, "conduction_bottom_at": "zone-boundary point k = (0.5, 0.5, −0.5)", "distance_to_the_next_conduction_band_of_its_spin_eV": 0.0, "distance_to_the_conduction_bottom_of_the_other_spin_eV": 0.47, "hole_mass_mₑ": 1.7, "hole_masses_by_direction_mₑ": {"at 16° from the normal to the bc plane": 1.2, "at 16° from c": 1.7, "along b": 2.6}, "hole_mass_within_layers_mₑ": 1.8, "hole_density_of_states_mass_mₑ": 3.1, "effective_density_of_valence_states_at_300_K_per_cm3": 1.4e+20, "valence_top_at": "zone-boundary point k = (0, 1, 0)", "distance_to_the_next_valence_band_of_its_spin_eV": 0.02, "distance_to_the_valence_top_of_the_other_spin_eV": 0.04}, "structure": {"cell": {"a": 7.568, "b": 13.101, "c": 7.423, "beta": 109.69}, "sites": [["Gd", "2a", 0, 0, 0], ["Bi", "2a", 0, 0.6667, 0], ["I", "4c", 0.2447, 0.8351, 0.2568], ["I", "4c", 0.246, 0.0012, 0.7473], ["I", "4c", 0.25, 0.1638, 0.2531]], "relaxed_in": "r²SCAN+rVV10", "starting_structure": "a calculated one from the Open Quantum Materials Database"}, "ground_state": {"method": "r²SCAN+rVV10", "program": "dft", "energy_above_hull_meV_per_atom": 4, "magnetic_order": "ferromagnetic", "kind_of_order_is_decided_in_this_method": false}, "notes_on_the_results": {"notes": ["Electrons, whose edge lies at the zone-boundary point k = (0.5, 0.5, −0.5): 150 mₑ along a, 180 along b and 930 normal to the ab plane, with a harmonic mean of 220. Within the layers the mass runs from 150 mₑ along a to 180 along b, with a harmonic mean of 160. Their density-of-states mass, that of one band with both spins which would hold as many carriers as all their valleys do, is 31.2 mₑ. At the edge's own wavevector, the next band of its spin lies 0.02 eV higher. Among the states within 0.1 eV of the edge, that vertical distance falls to zero. The other spin's edge lies about 0.47 eV higher.", "HSE06 puts the valence top near k = (0.2, 0.02, 0.18), so the holes' masses may differ from these.", "HSE06 puts the conduction bottom in the other spin, so the electrons' masses may differ from these.", "The conduction bottom is probably gadolinium's empty 4f level, as it chiefly was in 161 of the 162 similar crystals with such heavy electrons whose edges we analysed. The electrons' masses then depend strongly on where that level falls, and in one repeat a second code's was nearly three times as heavy.", "The remaining notes are on the crystal's structure and ground state.", "The magnetic order is undecided, since the lowest states are too close to rank with confidence. The spins lie 7.4 Å or more apart and hardly couple, so they would be paramagnetic at all but the lowest temperatures."], "on_the_method": {"known_error": "We have no test on magnets or on bands as narrow as its electrons', whose masses depend strongly on the functional, and whose real carriers often hop as small polarons."}}, "run_times": {"this_property": ["r²SCAN+rVV10 single point with band energies, 6 runs (8 atoms, 180 k-points, spin-polarised): from 18 s (bands at 9 k-points) to 79 s (bands at 320 k-points) on 16 vCPUs, summing to 4.9 min.", "BoltzTraP2, band interpolation and Boltzmann transport (8 atoms, 18 bands, 592 irreducible k-points): 52 s on 4 vCPUs (AMD EPYC).", "Together these used 81 vCPU-minutes."]}}